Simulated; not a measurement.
{"formula": "PuGa6", "space_group": "P4/nbm", "property": "Bader charges", "method": {"name": "r²SCAN, with Bader's analysis of the density", "program": "our DFT code", "known_error": "In our tests on over 100 crystals, our DFT code's and VASP's mean charges of an element differed by 0.01 e in the median, and by about 0.3 e at most, in perchlorates, where our DFT code's match a calculation with all the electrons."}, "notes": ["Sites are numbered by element in the order of the structure's list, and are given only where an element's atoms differ by 0.05 e or more.", "A Bader charge is not an oxidation state: in a salt it's usually smaller, and in an alloy it also counts how the atoms share the space.", "Our own script averages the atoms' charges, and gives any maximum of the density on a bond between two like atoms of a non-metal or metalloid to those atoms.", "Electrons between the atoms, as in an electride, count as an atom's unless the density has a maximum there.", "The values leave out spin–orbit coupling.", "The remaining notes are on the crystal's structure and ground state.", "A partly filled 5f shell has several states in r²SCAN, and a calculation can end in one that is up to 0.1 eV per atom above the lowest, with another gap and another ranking of the magnetic orders. In our tests, r²SCAN's volumes for metals with moments on plutonium ran from 6% too small to 10% too large.", "The ground state's moments on plutonium are the spins alone, without the orbital moments that spin–orbit coupling brings. The real moments on plutonium, and their order, may be quite different, and in many such metals they vanish.", "DFT can miss strong correlation in the 5f bands of plutonium, so the real states at the Fermi level may be quite different.", "r²SCAN can give a metal moments that are too large, or that the real one lacks, and can choose the wrong order."], "values": {"mean_charges_e": {"Pu": 1.2, "Ga": -0.2}, "charges_of_unlike_sites_e": {"Ga1": -0.45, "Ga2": -0.08}, "mean_basin_volumes_Å3": {"Pu": 22.6, "Ga": 18.8}}, "structure": {"origin_choice": 2, "cell": {"a": 5.944, "c": 7.66}, "sites": [["Pu", "2c", 0.75, 0.25, 0], ["Ga", "4g", 0.25, 0.25, 0.1583], ["Ga", "8m", 0.0424, 0.9576, 0.3456]], "relaxed_in": "r²SCAN", "starting_structure": "a measured one from the Crystallography Open Database"}, "ground_state": {"method": "r²SCAN", "program": "our DFT code", "energy_above_hull_meV_per_atom": 0, "magnetic_order": "antiferromagnetic"}, "run_times": {"this_property": ["Our DFT code, r²SCAN single point with Bader charges (14 atoms, 360 k-points, spin-polarised): 95 s on 16 vCPUs (AMD EPYC)."]}}